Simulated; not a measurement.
{"film": "amorphous InGaZnO₄ of low density (5.24 g/cm³)", "defect": "an oxygen vacancy", "method": "Plane-wave PAW DFT in VASP 6.6.1, with the potentials In_d, Ga_d_GW, Zn, O and H, at 450 eV, in a periodic amorphous cell of about 72 metal atoms, made self-consistent at the one k-point (¼, ¼, ¼). Each run begins with a rough one in PBEsol, which in a charged cell gives a BRMIX warning, as it starts from neutral atoms. Every run is a single point at a structure that r²SCAN relaxed in our DFT code, in a cell that a learned potential had quenched. A defect's structure is a minimum from a search about one site. It needn't be the lowest there, nor its charge the stable one. The cell has one defect for about 100 O, and a uniform background cancels any charge. Its O are matched to the perfect film's by the least movement, which also names any vacant site, and a distance from the defect is from the nearest of that site and its H. r²SCAN and LAK are meta-GGAs, and HSE06 is a screened hybrid. A quadrupole coupling, as NMR sees it, is C_Q = eQV_zz/h, where V_zz is the largest principal value in size of the electric field gradient at the nucleus, with the atoms at rest and no spin. η is that tensor's asymmetry, from 0 to 1, and near 1 the sign of C_Q means little. Q is 2.85783 for ²H, −25.58 for ¹⁷O, 772 for ¹¹⁵In, 107 for ⁷¹Ga and 122 for ⁶⁷Zn, in mb (Pyykkö, Mol. Phys. 116, 1328, 2018), the last good to 8%. The cores are frozen, so their polarisation is left out. The atoms described are any H, any hydroxyl's O, the nearest metal to any H on metal and, where electrons are trapped, the nearby metal or pair of metals whose spheres gain most s electrons in r²SCAN. Beside an H, those must also match the metals that hold the electrons in our DFT code. If that leaves no O or no metal, the most changed one is added, which is that within 4 Å whose 1s level the defect moves most, up or down. In, Ga and Zn count as bonded to O within 2.65, 2.35 and 2.5 Å, and to H within 2.45, 2.2 and 2.25, and H to O within 1.3.", "film's_making": "The film is modelled by 8 cubic, periodic and stoichiometric cells of 168 atoms, with no surface and no hydrogen of their own. A learned potential cooled each from a melt, at 10 K/ps from 1,900 to 700 K, in a swollen box that it then released, which left it less dense, with wider voids. r²SCAN relaxed the cells to zero pressure, though a cube keeps a shear stress of about 1 GPa, and aged them: it put a vacancy (neutral, and +2) or a proton at each O, or a hydride beside each metal atom, relaxed, undid that and relaxed again, and kept any form that was over 0.04 eV lower with no O–O or metal–metal bond. A wider search can still find lower ones. A sputtered or ALD film isn't made so, and its structure may differ.", "known_errors": "Against PySCF's r²SCAN with all electrons in 11 small molecules, the gradients at In, Ga and Zn were on average 10 to 12% too small with the usual potentials, and 2 to 4% with semicore ones, which free the next s and p shells. With either they were about 4% too small at O, and 3% too large at H. In four cells of amorphous InGaZnO₄, semicore potentials raised In's by 10%, Ga's by 9% and Zn's by 4%. No value here is corrected for that. In five defects' cells with the usual potentials, a cutoff of 600 eV or four k-points moved an element's in r²SCAN by under 1% on average. No larger cell was tried, and no second code has repeated a film.", "lab_check": "Against seven measured couplings of Zn, Ga and O in crystalline oxides and hydroxides, r²SCAN's median miss was 20%, which misses our bar of 15%, LAK's 20% and HSE06's 18%. r²SCAN's were 20 to 26% too small at three Ga, 43% at the one Zn, and up to 17% too large at three O. With semicore potentials, which we tried afterwards, its median miss was 18%. We found none at In or H, or in a film.", "series": "Quadrupole couplings: oxygen vacancies in amorphous InGaZnO₄ of low density (5.24 g/cm³)", "cell": {"name": "cell 7, site 102", "atoms_with_no_defect": "In24 Ga24 Zn24 O96", "side_Å": 13.43, "film's_density_g/cm³": 5.24}, "charge": "0", "metals_about_the_vacant_site_in_the_perfect_film": "In2GaZn", "atoms_within_4_Å_of_the_defect_or_described_below,_by_their_numbers_in_this_cell,_xyz_in_Å": "the vacant site: 0.00 0.00 0.00; Ga 29: -0.17 0.70 1.45; Zn 49: 0.31 -1.60 0.56; O 106: 1.13 1.98 0.76; In 19: 1.97 1.15 -1.00; O 138: 1.81 -0.91 -1.58; O 158: -1.76 1.71 1.50; O 83: -2.46 -1.25 -0.80; O 78: -1.46 2.10 -1.78; In 1: -2.36 0.27 -2.07; O 107: -1.02 -2.95 0.78; O 164: 0.23 0.70 3.31; O 80: 1.83 -2.92 0.32; O 99: 1.35 1.29 -2.99; Ga 26: 3.00 -2.12 -0.84; In 12: -2.97 -2.15 1.02; In 13: 1.12 -0.71 -3.60; O 109: -1.20 -0.56 -3.62; Zn 64: 0.00 2.76 -2.88", "nuclei": [{"nucleus": "¹⁷O of atom 107", "is": "the most changed O within 4 Å", "neighbours_(and_how_many_O_each_metal_has)": "Ga at 1.80 Å (4 O), Zn at 1.91 Å (2 O), In at 2.12 Å (5 O)", "from_the_defect_Å": 3.22, "in_the_perfect_film": "Ga at 1.82 Å (4 O), Zn at 1.88 Å (4 O), In at 2.16 Å (5 O)", "moved_from_there_Å": 0.14, "in_the_perfect_film_in_r²SCAN": {"C_Q_MHz": 3.87, "η": 0.54}, "C_Q_MHz": {"r²SCAN": 2.78, "LAK": -2.58, "HSE06": 2.95}, "η": {"r²SCAN": 0.99, "LAK": 0.89, "HSE06": 0.91}}, {"nucleus": "⁷¹Ga of atom 29", "is": "a metal with a share of the trapped electrons", "neighbours": "O at 1.88, 1.90 and 1.96 Å; nearest metal Zn at 2.51 Å", "from_the_defect_Å": 1.62, "in_the_perfect_film": "O at 1.82, 1.84, 1.87 and 1.89 Å; nearest metal Zn at 3.11 Å", "moved_from_there_Å": 0.47, "s_electrons_gained_in_r²SCAN": 0.09, "in_the_perfect_film_in_r²SCAN": {"C_Q_MHz": 19.3, "η": 0.15}, "C_Q_MHz": {"r²SCAN": -20.6, "LAK": -21.6, "HSE06": -21.9}, "η": {"r²SCAN": 0.6, "LAK": 0.57, "HSE06": 0.58}}, {"nucleus": "⁶⁷Zn of atom 49", "is": "a metal with a share of the trapped electrons", "neighbours": "O at 1.91 and 2.03 Å; nearest metal Ga at 2.51 Å", "from_the_defect_Å": 1.72, "in_the_perfect_film": "O at 1.88, 1.92, 1.96 and 2.37 Å; nearest metal Ga at 2.90 Å", "moved_from_there_Å": 0.57, "s_electrons_gained_in_r²SCAN": 0.08, "in_the_perfect_film_in_r²SCAN": {"C_Q_MHz": 49.7, "η": 0.12}, "C_Q_MHz": {"r²SCAN": 40.2, "LAK": 40.8, "HSE06": 41.2}, "η": {"r²SCAN": 0.52, "LAK": 0.53, "HSE06": 0.56}}], "other_atoms_within_4_Å": {"columns": "the atom (and its neighbours), its distance from the defect in Å, C_Q in MHz in the perfect film in r²SCAN, the same here in r²SCAN, LAK and HSE06, and η here in r²SCAN", "rows": ["O 106 (InGa2) 2.41 3.16 3.81 3.52 4.02 0.57", "In 19 (5 O, was 6 O) 2.49 -213 -254 -251 -267 0.22", "O 138 (In2Ga, was In2GaZn) 2.57 2.85 3.92 3.64 4.20 0.15", "O 158 (InGaZn) 2.87 5.24 5.19 4.92 5.34 0.41", "O 83 (In2Zn) 2.88 -4.89 4.42 4.01 4.70 0.93", "O 78 (InGaZn) 3.12 4.84 5.12 4.71 5.36 0.60", "In 1 (4 O) 3.15 -350 -301 -297 -320 0.73", "O 164 (InGaZn) 3.39 4.85 5.23 4.82 5.43 0.31", "O 80 (Ga2Zn) 3.46 4.74 4.82 4.47 4.96 0.50", "O 99 (In2Zn2) 3.53 1.70 1.16 1.08 1.26 0.69", "Ga 26 (4 O) 3.77 -9.1 -5.5 -5.5 -5.9 0.68", "In 12 (5 O) 3.80 203 217 216 230 0.85", "In 13 (6 O) 3.83 181 245 241 256 0.70", "O 109 (In3Zn) 3.85 3.10 2.36 2.19 2.49 0.37", "Zn 64 (5 O) 3.99 9.4 7.8 7.9 7.6 0.85"]}, "run_times": ["r²SCAN ground state, with core levels and field gradients, in VASP, 2 runs (167 to 168 atoms): 525 to 703 s each on 16 vCPUs (AMD EPYC, Intel Xeon).", "LAK ground state, with core levels and field gradients, in VASP (167 atoms): 1,029 s on 16 vCPUs (AMD EPYC).", "HSE06 ground state, with core levels and field gradients, in VASP (167 atoms): 3,638 s on 16 vCPUs (AMD EPYC)."]}